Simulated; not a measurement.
{"what": "The passage of one Sn atom through monolayer 1T-PtS₂ with no defect.", "series": ["Metals through monolayer 1T-PtS₂ with no defect (the metal changes)", "Sn through openings in monolayer 1T-PtS₂ (the opening changes)", "Sn through sheets with no defect (the sheet changes)"], "method": "Plane-wave PAW DFT in our DFT code, with a smooth cutoff about 570 eV, Gaussian smearing of 0.01 eV, a dipole correction and a search for lower electronic states at each minimum and top. Structures, and every value that names no other method, are from r²SCAN+rVV10 on Γ alone, at its own lattice constant. The values of HSE06+rVV10, rev-vdW-DF2, RPBE are single points at those structures, and not their own minima or saddles. HSE06's rVV10 has our DFT code's own fitted damping. RPBE has no dispersion. Each value under energies includes the change that r²SCAN+rVV10 gave on a Γ-centred 3×3 k-mesh. The periodic cell is neutral, with one guest, and the sheet free-standing, with no substrate, metal film or field. Energies are static, with no zero-point or thermal terms, and with collinear spin and no spin–orbit coupling.", "search": "The learned potential PET-MAD-S 1.6 proposed the structures: it dropped the atom on up to ten spots of each face (or of one, where they're alike) and put it at 16 random places in the sheet, all within 2.4 Å of the cell's middle, and relaxed 2 ways through, of which 2 had their minima relaxed in DFT. The minima and tops given here were then relaxed in r²SCAN+rVV10, with every atom free and the cell fixed, the tops by a climbing elastic band. The atom was also dropped on any of the usual sites that those lacked in r²SCAN+rVV10 itself. The path is the lowest over all those hops, which may be joined through copies by symmetry. Hops that looked far lower than the highest weren't climbed. No search was made for a path on which one of the sheet's atoms goes on in the guest's place, so a lower route may exist.", "lab_check": "The barriers are unchecked, as we found no measured one for a metal's passage through a known opening. Against related measurements, mostly on supported sheets or bulk crystals, r²SCAN+rVV10 missed two of our marks. Taking a top under the free atom's energy plus 0.3 eV as passable, it gave 4 of 5 reported outcomes (3 of them inferred with DFT's help), but not the only one that was blocked, Au at bilayer silica. For K on graphene it gave a binding 46% (0.46 eV) stronger, and a height just over 7% lower, than those on graphite, against marks of 25% and 7%. It met our marks on 6 bond lengths in graphene's holes (1.2% off on average; 4 are EXAFS fits of N-doped carbon powders) and on adatoms' sites and magnetism (5 of 6 right, but not Co's site).", "known_errors": "The search can miss a lower path or minimum. A second one, with other random starts and twice the effort, moved 5 of 58 random cases' barriers by over 0.1 eV: one down by 0.4 eV (53%), and four up by 8 to 14%. Another learned potential led DFT to a barrier over 0.1 eV lower in 2 of 27 (by 4 to 5%), and to such a deeper minimum in 1 of 28 (by 7% of its binding). Cells about twice as large moved 10 barriers by 0.05 eV on average (1.5% of their mean, but 45% of the smallest), and their binding energies by up to 7%, though the cases that depend most on the k-mesh weren't among them. In 4 cases VASP, on the same structures, differed by up to 0.02 eV in the barrier (at most 8%) and up to 0.13 eV in the binding energy (29% of that one).", "definitions": "A minimum counts if the guest has pulled none of the sheet's atoms from its place, or else only where no other was found. A landing is the lowest such one that an atom dropped from that side relaxed into, which can lie within the sheet, or at which the proposed paths stopped at over 1.8 Å from the middle on that side, if the way from there has the same top. A barrier is the path's top over that landing, so it leaves out the energy to get away again afterwards. The binding energy is the free atom's and the empty sheet's, less that of the deepest minimum that counts, which needn't lie on the path. A height is over the sheet's middle plane, as that lies about the atom. The solid metal is β-Sn.", "doubts": ["Some of these results are doubtful; see the notes after them."], "empty_sheet": {"cell": "Pt16S32", "unstrained_lattice_constant_A": 3.524, "faces_are_alike": true, "widest_straight_channel_radius_to_the_nuclei_A": 1.16, "cell_moment_muB": {"r²SCAN+rVV10": 0.0, "HSE06+rVV10": 0.0, "rev-vdW-DF2": 0.0, "RPBE": 0.0}, "highest_filled_and_lowest_empty_level_from_the_upper_vacuum_eV": {"r²SCAN+rVV10": [-6.82, -4.58], "HSE06+rVV10": [-7.11, -4.36]}}, "free_atom_moment_muB": {"r²SCAN+rVV10": 2.0, "HSE06+rVV10": 2.0, "rev-vdW-DF2": 2.0, "RPBE": 2.0}, "outcome": "A trap lies on the path, out of which the atom has to climb about 3.2 eV in r²SCAN+rVV10, more than the barrier from above. In its deepest minimum the guest has taken the site of one Pt, which it has pushed 1.5 Å away. That minimum still counts, as that atom keeps at least half of its bonds.", "energies": {"barrier_from_above_eV": {"r²SCAN+rVV10": 2.58, "HSE06+rVV10": 2.56, "rev-vdW-DF2": 2.58, "RPBE": 2.66}, "binding_energy_eV": {"r²SCAN+rVV10": 2.28, "HSE06+rVV10": 2.3, "rev-vdW-DF2": 2.08, "RPBE": 1.38}, "top_over_the_free_atom_eV": {"r²SCAN+rVV10": 0.87, "HSE06+rVV10": 0.95, "rev-vdW-DF2": 0.78, "RPBE": 1.54}, "top_over_the_deepest_minimum_eV": {"r²SCAN+rVV10": 3.15, "HSE06+rVV10": 3.25, "rev-vdW-DF2": 2.86, "RPBE": 2.92}, "deepest_minimum_over_the_solid_metal_eV": {"r²SCAN+rVV10": 1.11}, "top_over_the_solid_metal_eV": {"r²SCAN+rVV10": 4.26}}, "agreement": {"barrier_from_above": "The 4 functionals span 0.10 eV (4% of r²SCAN+rVV10's value), and agree on the sign.", "binding_energy": "The 4 functionals span 0.92 eV (40% of r²SCAN+rVV10's value), and agree on the sign.", "top_over_the_free_atom": "The 4 functionals span 0.76 eV (87% of r²SCAN+rVV10's value), and agree on the sign."}, "landing_from_above": {"height_A": 3.09, "nearest_neighbours_A": {"S": [2.65, 2.65, 2.65]}, "guest_hirshfeld_moment_muB": 0.0, "guest_bader_charge_e": 0.93, "largest_move_of_a_sheet_atom_A": 0.11, "cell_moment_muB": {"r²SCAN+rVV10": 0.0, "HSE06+rVV10": 0.0, "rev-vdW-DF2": 0.0, "RPBE": 0.0}, "about_the_moments": "On the finer k-mesh r²SCAN+rVV10 gives the cell 0.44 μB, so these moments, and the splitting of any levels, come partly from the coarser one.", "highest_filled_and_lowest_empty_level_from_the_upper_vacuum_eV": {"r²SCAN+rVV10": [-4.99, -4.4], "HSE06+rVV10": [-5.09, -4.24]}}, "deepest_minimum": {"height_A": 0.87, "nearest_neighbours_A": {"S": [2.41, 2.41, 2.41], "Pt": [2.46]}, "guest_hirshfeld_moment_muB": 0.0, "guest_bader_charge_e": 1.54, "sheet_bonds_opened": ["Pt–S from 2.39 to 3.84 Å", "Pt–S from 2.39 to 3.84 Å", "Pt–S from 2.39 to 3.84 Å"], "largest_move_of_a_sheet_atom_A": 1.54, "cell_moment_muB": {"r²SCAN+rVV10": 0.0, "HSE06+rVV10": 0.0, "rev-vdW-DF2": 0.0, "RPBE": 0.0}, "highest_filled_and_lowest_empty_level_from_the_upper_vacuum_eV": {"r²SCAN+rVV10": [-5.6, -4.64], "HSE06+rVV10": [-5.88, -4.42]}}, "top_of_the_path": {"height_A": -0.78, "nearest_neighbours_A": {"S": [2.32], "Pt": [2.5, 2.52, 2.83]}, "guest_hirshfeld_moment_muB": 0.0, "guest_bader_charge_e": 1.34, "sheet_bonds_opened": ["Pt–S from 2.39 to 4.02 Å", "Pt–S from 2.39 to 4.14 Å", "Pt–S from 2.39 to 3.80 Å"], "sheet_bonds_made": ["Pt–Pt from 3.52 to 2.71 Å"], "largest_move_of_a_sheet_atom_A": 1.79, "cell_moment_muB": {"r²SCAN+rVV10": 0.0, "HSE06+rVV10": 0.0, "rev-vdW-DF2": 0.0, "RPBE": 0.0}, "highest_filled_and_lowest_empty_level_from_the_upper_vacuum_eV": {"r²SCAN+rVV10": [-6.18, -5.48], "HSE06+rVV10": [-6.47, -5.37]}, "energy_of_bending_the_sheet_alone_eV": 7.31}, "path": {"about": "From above to below, in r²SCAN+rVV10, without the finer mesh. Energies count from the landing from above, and the images' include the smearing's entropy.", "steps": [{"minimum_eV": 0.0, "height_A": 3.09, "nearest_neighbours_A": {"S": [2.65, 2.65, 2.65]}}, {"hop": "not climbed, as it looked far lower than the highest"}, {"minimum_eV": 0.26, "height_A": 3.01, "nearest_neighbours_A": {"S": [2.66, 2.66, 2.66], "Pt": [3.03]}}, {"hop": "not climbed, as it looked far lower than the highest"}, {"minimum_eV": -0.42, "height_A": 0.87, "nearest_neighbours_A": {"S": [2.41, 2.41, 2.41], "Pt": [2.46]}}, {"hop": "climbed", "top_eV": 2.76, "images_height_A": [0.87, 0.25, -0.08, -0.78, -1.37, -1.76, -2.3, -2.57, -3.01], "images_eV": [-0.42, 0.4, 2.15, 2.76, 1.46, 0.98, 0.67, -0.06, 0.26], "images_cell_moment_muB": [0.0, 0.0, 0.0, 0.0, 0.0, 0.0, 0.0, 0.0, 2.0], "its_dips_relaxed": [{"minimum_eV": -0.07, "height_A": -2.59, "nearest_neighbours_A": {"S": [2.56], "Pt": [2.73]}}]}, {"minimum_eV": 0.26, "height_A": -3.01, "nearest_neighbours_A": {"S": [2.66, 2.66, 2.66], "Pt": [3.03]}}, {"hop": "not climbed, as it looked far lower than the highest"}, {"minimum_eV": 0.0, "height_A": -3.09, "nearest_neighbours_A": {"S": [2.65, 2.65, 2.65]}}], "higher_paths_tops_eV": [3.23]}, "structures": {"about": "Cartesian positions in Å, from r²SCAN+rVV10, of the guest and of 24 of the sheet's atoms about its way.", "cell": [[14.094, 0.0, 0.0], [-7.047, 12.206, 0.0], [0.0, 0.0, 16.0]], "empty": ["Pt -0.88 1.53 0.00", "S 0.88 0.51 1.25", "S -0.88 -0.51 -1.25", "Pt -2.64 4.58 0.00", "S -0.88 3.56 1.25", "S -2.64 2.54 -1.25", "Pt 0.88 -1.53 0.00", "S 2.64 -2.54 1.25", "S 0.88 -3.56 -1.25", "Pt 2.64 1.53 0.00", "S 4.40 0.51 1.25", "S 2.64 -0.51 -1.25", "Pt 0.88 4.58 0.00", "S 2.64 3.56 1.25", "S 0.88 2.54 -1.25", "Pt 4.40 -1.53 0.00", "S -4.40 -2.54 1.25", "Pt -4.40 1.53 0.00", "S -2.64 0.51 1.25", "S -4.40 -0.51 -1.25", "Pt -0.88 -4.58 0.00", "Pt -2.64 -1.53 0.00", "S -0.88 -2.54 1.25", "S -2.64 -3.56 -1.25"], "landing_from_above": ["Sn -0.88 -0.51 3.11", "Pt -0.88 1.53 0.01", "S 0.81 0.47 1.31", "S -0.88 -0.51 -1.25", "Pt -2.65 4.58 0.00", "S -0.88 3.57 1.26", "S -2.63 2.54 -1.24", "Pt 0.89 -1.53 0.01", "S 2.65 -2.55 1.26", "S 0.88 -3.55 -1.24", "Pt 2.67 1.54 -0.03", "S 4.41 0.52 1.23", "S 2.63 -0.52 -1.24", "Pt 0.88 4.58 0.00", "S 2.66 3.56 1.23", "S 0.87 2.54 -1.24", "Pt 4.41 -1.52 0.00", "S -4.41 -2.55 1.26", "Pt -4.43 1.54 -0.02", "S -2.57 0.47 1.31", "S -4.39 -0.52 -1.24", "Pt -0.88 -4.61 -0.03", "Pt -2.65 -1.53 0.01", "S -0.88 -2.46 1.31", "S -2.64 -3.55 -1.24"], "deepest_minimum": ["Sn -2.64 -1.53 0.92", "Pt -0.86 1.55 0.05", "S 0.90 0.52 1.28", "S -0.65 -0.38 -1.39", "Pt -2.64 4.59 0.03", "S -0.88 3.60 1.30", "S -2.64 2.53 -1.21", "Pt 0.91 -1.52 0.05", "S 2.68 -2.56 1.30", "S 0.87 -3.56 -1.21", "Pt 2.65 1.53 0.00", "S 4.40 0.52 1.25", "S 2.63 -0.52 -1.22", "Pt 0.88 4.58 0.02", "S 2.65 3.56 1.25", "S 0.86 2.54 -1.22", "Pt 4.40 -1.53 0.02", "S -4.67 -2.69 1.50", "Pt -4.43 1.55 0.04", "S -2.64 0.81 1.50", "S -4.63 -0.38 -1.39", "Pt -0.87 -4.61 0.04", "Pt -2.64 -1.53 -1.54", "S -0.62 -2.69 1.50", "S -2.64 -3.82 -1.39"], "top_of_the_path": ["Sn -1.45 -0.51 -1.03", "Pt -0.95 1.63 0.23", "S 0.88 0.38 1.11", "S 0.18 -0.99 -2.60", "Pt -2.65 4.63 0.20", "S -0.84 3.74 1.49", "S -2.70 2.62 -1.02", "Pt 1.07 -1.60 -0.37", "S 2.55 -2.49 1.26", "S 1.06 -3.72 -1.44", "Pt 2.63 1.54 0.00", "S 4.36 0.55 1.31", "S 2.87 -0.45 -1.32", "Pt 0.88 4.62 0.10", "S 2.65 3.57 1.28", "S 0.79 2.58 -1.15", "Pt 4.41 -1.50 0.11", "S -4.45 -2.44 1.30", "Pt -4.44 1.56 0.21", "S -2.72 0.84 1.62", "S -4.63 -0.37 -1.19", "Pt -0.84 -4.60 -0.25", "Pt -3.27 -2.17 -0.65", "S -0.84 -2.46 0.82", "S -2.61 -4.02 -1.75"]}, "notes_on_the_results": {"doubts": ["The finer k-mesh moved r²SCAN+rVV10's binding energy from 2.60 to 2.28 eV, so it probably depends on the cell's size too."]}, "run_times": ["relaxation with r²SCAN+rVV10 in our DFT code (3 atoms): 8 s on 8 vCPUs (AMD EPYC).", "starting structures, relaxed by the learned potential PET-MAD-S 1.6 (48 atoms): 29 s on 4 vCPUs (AMD EPYC).", "r²SCAN+rVV10 relaxations in our DFT code, with searches for lower electronic states, 12 runs (48 to 49 atoms): 41 to 556 s each on 16 vCPUs (AMD EPYC, AMD EPYC 9755, Intel Xeon).", "a search for resting places and paths, by the learned potential PET-MAD-S 1.6 (49 atoms): 817 s on 8 vCPUs (AMD EPYC).", "r²SCAN+rVV10 climbing elastic band in our DFT code, with a search for lower electronic states at its top, 4 runs (49 atoms): 669 to 2,042 s each on 16 vCPUs (AMD EPYC, Intel Xeon).", "single points in our DFT code, with searches for lower electronic states, by r²SCAN+rVV10, rev-vdW-DF2, RPBE, 5 runs (1 to 49 atoms): 194 to 1,573 s each on 16 vCPUs (AMD EPYC, Intel Xeon).", "HSE06+rVV10 single point in our DFT code, started from r²SCAN+rVV10's, with searches for lower electronic states, 3 runs (49 atoms): 755 to 1,454 s each on 16 vCPUs (Intel Xeon).", "single points in our DFT code, with searches for lower electronic states, by r²SCAN+rVV10 (48 atoms): 396 s on 16 vCPUs (AMD EPYC).", "HSE06+rVV10 single point in our DFT code, started from r²SCAN+rVV10's, with searches for lower electronic states (1 atoms): 33 s on one H200.", "HSE06+rVV10 single point in our DFT code, started from r²SCAN+rVV10's, with searches for lower electronic states (48 atoms): 26 s on one H100.", "r²SCAN+rVV10 relaxation of the solid metal in our DFT code (2 atoms): 51 s on 8 vCPUs (AMD EPYC)."]}